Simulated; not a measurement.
{"formula": "ScAsTe", "space_group": "P4/nmm", "property": "orbital make-up of the electronic states", "method": {"name": "r²SCAN, with Löwdin's projections of the states", "program": "our DFT code", "known_error": "In our tests on 61 crystals, our DFT code and VASP agreed within 0.05 eV on a centre and 1 point on a share nine times in ten, but another choice of orbitals often changes a share by 10 to 60% of itself, and typically moves a centre by 0.1 eV, or by 0.3 for an early metal's d and 0.7 for a metal's p."}, "notes": ["Our DFT code projects the states on free atoms' orbitals, made orthogonal by Löwdin's method, and our own script averages over energy, so counts and shares are approximate.", "A shell's centre is the mean energy of the middle 80% of its filled states, over all its element's atoms, and its marks are the means around their 10% and 90% points. Its count includes its share of the bonds, so a formally empty shell has one too.", "Energies are from the Fermi level, and states are counted down to −17 eV. A shell may have gaps between its marks, so its centre is a mean and needn't be a level. Weight in a distant band can pull a mark far out, and the centre too.", "Densities of states are of both spins, and are converged to about 5%, except beside narrow peaks and in dips. Those at the Fermi level are averaged over about 0.1 eV, so beside a steep edge they take in its tail.", "The rest of the states lies in shells that aren't named, such as most elements' outer s, or in no orbital, as between the atoms. Most metals' empty p shells aren't projected on, so their neighbours' counts and shares take in part of that weight.", "The d shell of Sc is wide enough to take in part of the neighbours' states, so its weight in the filled states and at the Fermi level can be too high.", "These states are calculated without spin–orbit coupling, which would split Te 5p."], "values": {"filled_shells": {"Sc 3d": {"electrons_per_atom": 1.9, "centre_eV": -2.26, "lower_mark_eV": -7.7, "upper_mark_eV": -0.7}, "As 4s": {"electrons_per_atom": 1.7, "centre_eV": -10.86, "lower_mark_eV": -13.3, "upper_mark_eV": -5.3}, "As 4p": {"electrons_per_atom": 3.5, "centre_eV": -3.33, "lower_mark_eV": -7.7, "upper_mark_eV": -1.0}, "Te 5s": {"electrons_per_atom": 1.8, "centre_eV": -11.09, "lower_mark_eV": -12.1, "upper_mark_eV": -9.0}, "Te 5p": {"electrons_per_atom": 4.5, "centre_eV": -2.71, "lower_mark_eV": -4.8, "upper_mark_eV": -0.8}}, "states_at_the_fermi_level_per_eV_per_atom": 0.32, "mean_states_per_eV_per_atom_in_ranges_from_the_fermi_level": {"−1.5 to 0 eV": 0.54, "−0.3 to 0 eV": 0.29, "0 to 0.3 eV": 0.3, "0 to 1.5 eV": 0.22}, "shares_at_the_fermi_level_percent": {"Te 5p": 43, "As 4p": 28, "Sc 3d": 21, "As 4s": 4, "Te 5s": 2, "the rest": 3}, "states_at_the_fermi_level_per_eV_per_atom_of_its_element": {"Sc 3d": 0.19, "As 4s": 0.035, "As 4p": 0.26, "Te 5s": 0.018, "Te 5p": 0.4}}, "structure": {"origin_choice": 2, "cell": {"a": 3.911, "c": 8.773}, "sites": [["Sc", "2c", 0.25, 0.25, 0.2477], ["As", "2a", 0.75, 0.25, 0], ["Te", "2c", 0.25, 0.25, 0.6313]], "relaxed_in": "r²SCAN", "starting_structure": "a calculated one from the Alexandria database"}, "ground_state": {"method": "r²SCAN", "program": "our DFT code", "energy_above_hull_meV_per_atom": 73, "magnetic_order": "none"}, "notes_on_the_results": {"notes": ["Within 1.5 eV of the Fermi level the density of states, per eV and atom and averaged over about 0.1 eV, is highest (0.83) at −1.15 eV. Within 1.5 eV of the Fermi level it is lowest (0.13) at +0.50 eV.", "The remaining notes are on the crystal's structure and ground state.", "Another structure of this formula, one from Alexandria in space group Pnma, lies 20 meV per atom below the crystal."]}, "run_times": {"this_property": ["Our DFT code, r²SCAN single point with density of states (6 atoms, 324 k-points, 2,312-point k-mesh for the density of states): 27 s on 4 vCPUs (AMD EPYC)."]}}